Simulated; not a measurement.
{"formula": "TlSO3F", "space_group": "Pnma", "property": "elastic stiffness", "method": {"name": "r²SCAN, from the stresses under strains of about 1% with the atoms relaxed, at 0 K", "program": "dft", "known_error": "In our tests of r²SCAN on semiconductors and insulators without moments, the bulk modulus was typically 6% from the measured one (167 crystals), and the shear modulus 4%, mostly too high (57)."}, "notes": ["The constants are the independent ones, in Voigt's notation, with x along a and y in the plane of a and b.", "The first three moduli are a polycrystal's, as Hill's means of Reuss's and Voigt's bounds, and they give the sound speeds and the Debye temperature. The hydrostatic bulk modulus is a single crystal's, in the limit of zero pressure. The minimum conductivity is Cahill's estimate of what vibrations alone would carry in the same solid fully disordered, at high temperature, and isn't the crystal's.", "An elastically stable crystal can still have unstable vibrations.", "The values leave out spin–orbit coupling.", "The remaining notes are on the crystal's structure and ground state.", "The gap in r²SCAN is typically 20 to 30% too narrow, by our tests.", "With spin–orbit coupling a gap in r²SCAN is usually too narrow, so it needn't be nearer the real one than the gap without."], "values": {"bulk_modulus_GPa": 23.8, "shear_modulus_GPa": 7.9, "young_modulus_GPa": 21.4, "poisson_ratio": 0.35, "elastically_stable": true, "elastic_constants_GPa": {"C11": 33.3, "C12": 22.8, "C13": 13.1, "C22": 50.0, "C23": 16.5, "C33": 33.6, "C44": 3.5, "C55": 7.8, "C66": 11.2}, "density_g_per_cm3": 5.18, "hydrostatic_bulk_modulus_GPa": 22.9, "bulk_modulus_bounds_GPa": [22.9, 24.6], "shear_modulus_bounds_GPa": [7.1, 8.8], "universal_anisotropy_index": 1.3, "bulk_over_shear_modulus": 2.99, "young_moduli_along_x_y_z_GPa": [21.8, 32.4, 26.8], "linear_compressibilities_along_x_y_z_per_TPa": [18.9, 4.78, 20.1], "longitudinal_sound_speed_km_per_s": 2.57, "transverse_sound_speed_km_per_s": 1.24, "mean_sound_speed_km_per_s": 1.39, "debye_temperature_K": 164, "minimum_lattice_thermal_conductivity_W_per_m_K": 0.44}, "structure": {"cell": {"a": 5.222, "b": 5.533, "c": 13.461}, "sites": [["Tl", "4c", 0.0462, 0.25, 0.133], ["S", "4c", 0.4187, 0.25, 0.8722], ["O", "4c", 0.164, 0.25, 0.9151], ["O", "8d", 0.0097, 0.5284, 0.3228], ["F", "4c", 0.1006, 0.25, 0.5311]], "relaxed_in": "r²SCAN", "starting_structure": "a calculated one from the Materials Project"}, "ground_state": {"method": "r²SCAN", "program": "dft", "energy_above_hull_meV_per_atom": 0, "magnetic_order": "none"}, "run_times": {"this_property": ["r²SCAN relaxation in a fixed cell for the elastic constants, 7 runs (24 atoms, 60 k-points): from 8 s (1 step) to 30 s (8 steps) on 16 vCPUs (AMD EPYC), summing to 2.5 min."]}}